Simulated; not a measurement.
{"formula": "HfAuGa2", "space_group": "P4/mmm", "property": "electric field gradients and quadrupole couplings", "method": {"name": "r²SCAN", "program": "dft", "known_error": "These runs use's own PAW data, which differ from the ground state's."}, "notes": ["The gradients are for atoms at rest. Vzz is the tensor's principal value of largest size. A coupling is the size of eQVzz/h, for the isotope's tabulated quadrupole moment Q (Stone, IAEA, INDC(NDS)-0833, 2021).", "Spin–orbit coupling is left out, which can move the gradients at and beside Hf and Au. In our tests it moved some heavy elements' by next to nothing, and Bi's in Bi₂Se₃ by over half."], "caution": "Some of these results are doubtful; see the notes after them.", "values": {"sites": {"Hf": {"Vzz_1e21_V_per_m2": 2.84, "asymmetry": 0.0, "isotope": "177Hf", "quadrupole_coupling_size_MHz": 232, "highest_NQR_line_MHz": 49.6}, "Au": {"Vzz_1e21_V_per_m2": 18.4, "asymmetry": 0.0, "Vzz_axis": "along c", "isotope": "197Au", "quadrupole_coupling_size_MHz": 243, "highest_NQR_line_MHz": 122}, "Ga": {"Vzz_1e21_V_per_m2": 9.19, "asymmetry": 0.09, "isotope": "69Ga", "quadrupole_coupling_size_MHz": 38.0, "highest_NQR_line_MHz": 19.0}}}, "structure": {"cell": {"a": 4.163, "c": 3.956}, "sites": [["Hf", "1a", 0, 0, 0], ["Au", "1c", 0.5, 0.5, 0], ["Ga", "2e", 0, 0.5, 0.5]], "relaxed_in": "r²SCAN", "starting_structure": "a calculated one from the Open Quantum Materials Database"}, "ground_state": {"method": "r²SCAN", "program": "dft", "energy_above_hull_meV_per_atom": null, "magnetic_order": "none"}, "notes_on_the_results": {"notes": ["By Löwdin's projections in the DFT code, Au's d orbitals hold 9.53 electrons, and dxy + dx²−y² − (dxz + dyz)/2 − dz² is −0.05, with z along the axis of Vzz. These counts move charge from anions to cations, so they compare only between sites with like neighbours, and to about 0.03 electron. A positive imbalance makes Vzz more positive, but uneven p orbitals, which aren't counted, often outweigh it.", "The gradient at Au is less sure than the known error says. Those of linear gold(I) were 11 to 38% too small, and those of square-planar gold(III) up to 1.9 mm/s off, most of all where the measured one is near zero.", "At Hf and Ga, a coarser mesh of k-points may change the gradient by up to a quarter, or by 0.04 × 10²¹ V/m² where it is small.", "The remaining notes are on the crystal's structure and ground state.", "We don't give the energy above the hull, which is in doubt."]}, "run_times": {"this_property": ["r²SCAN single point with electric field gradients (4 atoms, 14,440 k-points): 3.1 min on 4 vCPUs (Intel Xeon).", "r²SCAN single point with electric field gradients on a coarser k-mesh as a check (4 atoms, 5,488 k-points): 34 s on 4 vCPUs (Intel Xeon).", "r²SCAN single point (4 atoms, 3,168 k-points): 28 s on 4 vCPUs (AMD EPYC).", "Together these used 16 vCPU-minutes."]}}